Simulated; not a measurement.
{"series": "SiH2OC(CF3)(CHC(CF3)(O))* → hfac* + SiH2* (hfac is hexafluoroacetylacetonate, C5HO2F6), on the clean faces of conductors", "what_changes": "the face", "about": "These values are gathered from the members' own records, and the series may have further members that aren't given here. A pair of members is compared in the methods that have both. The methods disagree on it if two put it in opposite orders, each by more than any stated margin, and it's otherwise too close to tell if one is within that margin. Signs are counted likewise. A percentage is null where the mean size is within the margin. Agreement between methods doesn't show that they're right.", "quantities": [{"quantity": "the reaction's energy, in eV", "methods_and_checks": ["Plane-wave PAW DFT. rev-vdW-DF2 made the structures and vibrations, from starts that learned potentials proposed, and r²SCAN+rVV10, optB88-vdW and RPBE are single points on those structures. optB88-vdW is close kin to rev-vdW-DF2, so their agreement shows little, and RPBE has no dispersion, so it binds large fragments too weakly. A star marks what is adsorbed. Each fragment is alone in its cell on a clean face, where a film that grows is crowded and rough. Energies are electronic, with no zero-point energy unless they say so. Against 9 binding energies of H, O and small molecules on Ru, Rh and Ir, derived from measurements, the mean absolute error was 0.33 eV (29% of the mean size) in rev-vdW-DF2, 0.49 (43%) in r²SCAN+rVV10, 0.33 (29%) in optB88-vdW and 0.29 (25%) in RPBE. In rev-vdW-DF2, all of them were too strong. RPBE's error is mostly that of NH₃ and two alkanes, which it binds too weakly or not at all. In rev-vdW-DF2, 7 differences between them of over 0.2 eV (0.61 on average) were 25% off, and 100% had the right sign. So rev-vdW-DF2 missed our pass mark (0.2 eV and 25%, with differences under 50% off and 85% right in sign). Trends between faces are barely tested. No measured case had a halogen, a precursor or a large ligand, or was on Mo or a compound."], "members": [{"member": "Cu(111)", "rev-vdW-DF2": 0.6, "r²SCAN+rVV10": 0.39, "optB88-vdW": 0.65, "RPBE": 0.73}, {"member": "Ir(100)", "rev-vdW-DF2": -0.07, "r²SCAN+rVV10": -0.09, "optB88-vdW": -0.03, "RPBE": -0.23}, {"member": "Ir(111)", "note": "SiH2OC(CF3)(CHC(CF3)(O))* has a pose 0.88 eV lower in rev-vdW-DF2 that counts as broken, though its Si–H distance is only 2.17 Å, so its energy depends on where a bond is taken to end.", "rev-vdW-DF2": 0.2, "r²SCAN+rVV10": 0.14, "optB88-vdW": 0.3, "RPBE": 0.18}, {"member": "Ir(211)", "note": "SiH2OC(CF3)(CHC(CF3)(O))* has a pose 0.81 eV lower in rev-vdW-DF2 that counts as broken, though its Si–H distance is only 2.09 Å, so its energy depends on where a bond is taken to end.", "rev-vdW-DF2": -0.06, "r²SCAN+rVV10": 0.0, "optB88-vdW": 0.01, "RPBE": -0.45}, {"member": "Rh(211)", "rev-vdW-DF2": -0.34, "r²SCAN+rVV10": -0.27, "optB88-vdW": -0.39, "RPBE": -0.55}, {"member": "Ru(0001)", "rev-vdW-DF2": -0.07, "r²SCAN+rVV10": -0.12, "optB88-vdW": -0.04, "RPBE": -0.08}], "agreement": {"margin": 0.05, "all methods but RPBE": {"on_each_member's_sign": {"agree": 3, "disagree": 0, "too_close_to_tell": 3}, "on_each_pair's_order": {"agree": 12, "disagree": 0, "too_close_to_tell": 3}}, "all methods": {"on_each_member's_sign": {"agree": 3, "disagree": 0, "too_close_to_tell": 3}, "on_each_pair's_order": {"agree": 12, "disagree": 2, "too_close_to_tell": 1}}, "r²SCAN+rVV10 against rev-vdW-DF2": {"on_each_member's_sign": {"agree": 5, "disagree": 0, "too_close_to_tell": 1}, "on_each_pair's_order": {"agree": 12, "disagree": 0, "too_close_to_tell": 3}, "mean_difference": -0.035, "mean_absolute_difference_as_percent_of_the_mean_size": 35.1, "mean_absolute_difference_in_changes_between_members_as_percent_of_their_mean_size": 32.4}, "optB88-vdW against rev-vdW-DF2": {"on_each_member's_sign": {"agree": 3, "disagree": 0, "too_close_to_tell": 3}, "on_each_pair's_order": {"agree": 12, "disagree": 0, "too_close_to_tell": 3}, "mean_difference": 0.04, "mean_absolute_difference_as_percent_of_the_mean_size": 25.4, "mean_absolute_difference_in_changes_between_members_as_percent_of_their_mean_size": 15.9}, "RPBE against rev-vdW-DF2": {"on_each_member's_sign": {"agree": 6, "disagree": 0}, "on_each_pair's_order": {"agree": 12, "disagree": 0, "too_close_to_tell": 3}, "mean_difference": -0.11, "mean_absolute_difference_as_percent_of_the_mean_size": 68.7, "mean_absolute_difference_in_changes_between_members_as_percent_of_their_mean_size": 60.5}}}, {"quantity": "the barrier, as the rise from the reactants to the highest of them, the top and the products, in eV", "methods_and_checks": ["Plane-wave PAW DFT. rev-vdW-DF2 made the structures and vibrations, from starts that learned potentials proposed, and r²SCAN+rVV10, optB88-vdW and RPBE are single points on those structures. optB88-vdW is close kin to rev-vdW-DF2, so their agreement shows little, and RPBE has no dispersion, so it binds large fragments too weakly. A star marks what is adsorbed. Each fragment is alone in its cell on a clean face, where a film that grows is crowded and rough. Energies are electronic, with no zero-point energy unless they say so. Against 15 barriers of small molecules on Ru, Rh, Ir and NiAl, derived from measurements (three are those of functionals that match molecular beams, one of them RPBE), the mean absolute error was 0.41 eV (46% of the mean size) in rev-vdW-DF2, 0.50 (55%) in r²SCAN+rVV10, 0.35 (39%) in optB88-vdW and 0.16 (18%) in RPBE. On average rev-vdW-DF2 put the 7 from the gas 0.56 eV (77%) too low, the 5 splittings on the surface 0.29 eV (31%) too low and the 3 recombinations 0.28 eV (22%) too high. In rev-vdW-DF2, 29 differences between them of over 0.2 eV (0.87 on average) were 58% off, and 86% had the right sign. So rev-vdW-DF2 missed our pass mark (0.2 eV and 25%, with differences under 50% off and 85% right in sign). RPBE met it. Trends between faces are barely tested. No measured case had a halogen, a precursor or a large ligand, or was on Mo or a silicide."], "members": [{"member": "Cu(111)", "rev-vdW-DF2": 0.62, "r²SCAN+rVV10": 0.57, "optB88-vdW": 0.65, "RPBE": 0.73}, {"member": "Ir(100)", "note": "The saddle's mode hardly changes the reacting O–Si distance, so it's mainly another motion, such as a turn, a slide or an approach to the slab. Further bonds part past its top.", "rev-vdW-DF2": 0.41, "r²SCAN+rVV10": 0.38, "optB88-vdW": 0.46, "RPBE": 0.55}, {"member": "Ir(111)", "note": "Further bonds part past its top. SiH2OC(CF3)(CHC(CF3)(O))* has a pose 0.88 eV lower in rev-vdW-DF2 that counts as broken, though its Si–H distance is only 2.17 Å, so its energy depends on where a bond is taken to end.", "rev-vdW-DF2": 0.63, "r²SCAN+rVV10": 0.74, "optB88-vdW": 0.7, "RPBE": 0.53}, {"member": "Ir(211)", "note": "SiH2OC(CF3)(CHC(CF3)(O))* has a pose 0.81 eV lower in rev-vdW-DF2 that counts as broken, though its Si–H distance is only 2.09 Å, so its energy depends on where a bond is taken to end.", "rev-vdW-DF2": 1.13, "r²SCAN+rVV10": 1.21, "optB88-vdW": 1.14, "RPBE": 1.06}, {"member": "Rh(100)", "note": "The saddle's mode hardly changes the reacting O–Si distance, so it's mainly another motion, such as a turn, a slide or an approach to the slab. Further bonds part past its top.", "rev-vdW-DF2": 0.02, "r²SCAN+rVV10": 0.02, "optB88-vdW": 0.04, "RPBE": 0.03}, {"member": "Rh(211)", "note": "Further bonds part past its top.", "rev-vdW-DF2": 0.11, "r²SCAN+rVV10": 0.16, "optB88-vdW": 0.13, "RPBE": 0.07}, {"member": "Ru(0001)", "rev-vdW-DF2": 0.38, "r²SCAN+rVV10": 0.43, "optB88-vdW": 0.37, "RPBE": 0.43}], "agreement": {"margin": 0.05, "all methods but RPBE": {"on_each_member's_sign": {"agree": 6, "disagree": 0, "too_close_to_tell": 1}, "on_each_pair's_order": {"agree": 19, "disagree": 0, "too_close_to_tell": 2}}, "all methods": {"on_each_member's_sign": {"agree": 6, "disagree": 0, "too_close_to_tell": 1}, "on_each_pair's_order": {"agree": 17, "disagree": 1, "too_close_to_tell": 3}}, "r²SCAN+rVV10 against rev-vdW-DF2": {"on_each_member's_sign": {"agree": 6, "disagree": 0, "too_close_to_tell": 1}, "on_each_pair's_order": {"agree": 19, "disagree": 0, "too_close_to_tell": 2}, "mean_difference": 0.03, "mean_absolute_difference_as_percent_of_the_mean_size": 11.2, "mean_absolute_difference_in_changes_between_members_as_percent_of_their_mean_size": 16.3}, "optB88-vdW against rev-vdW-DF2": {"on_each_member's_sign": {"agree": 6, "disagree": 0, "too_close_to_tell": 1}, "on_each_pair's_order": {"agree": 19, "disagree": 0, "too_close_to_tell": 2}, "mean_difference": 0.0271, "mean_absolute_difference_as_percent_of_the_mean_size": 6.4, "mean_absolute_difference_in_changes_between_members_as_percent_of_their_mean_size": 7.2}, "RPBE against rev-vdW-DF2": {"on_each_member's_sign": {"agree": 6, "disagree": 0, "too_close_to_tell": 1}, "on_each_pair's_order": {"agree": 17, "disagree": 0, "too_close_to_tell": 4}, "mean_difference": 0.0143, "mean_absolute_difference_as_percent_of_the_mean_size": 15.8, "mean_absolute_difference_in_changes_between_members_as_percent_of_their_mean_size": 25.4}}}]}